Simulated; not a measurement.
{"formula": "La2Pd5Au5", "space_group": "Pmmm", "property": "orbital make-up of the electronic states", "method": {"name": "r²SCAN, with Löwdin's projections of the states", "program": "our DFT code", "known_error": "In our tests on 61 crystals, our DFT code and VASP agreed within 0.05 eV on a centre and 1 point on a share nine times in ten, but another choice of orbitals often changes a share by 10 to 60% of itself, and typically moves a centre by 0.1 eV, or by 0.3 for an early metal's d and 0.7 for a metal's p."}, "notes": ["Our DFT code projects the states on free atoms' orbitals, made orthogonal by Löwdin's method, and our own script averages over energy, so counts and shares are approximate.", "A shell's centre is the mean energy of the middle 80% of its filled states, over all its element's atoms, and its marks are the means around their 10% and 90% points. Its count includes its share of the bonds, so a formally empty shell has one too.", "Energies are from the Fermi level, and states are counted down to −12 eV, or −17 for La 5d. A shell may have gaps between its marks, so its centre is a mean and needn't be a level. Weight in a distant band can pull a mark far out, and the centre too.", "Densities of states are of both spins, and are converged to about 5%, except beside narrow peaks and in dips. Those at the Fermi level are averaged over about 0.1 eV, so beside a steep edge they take in its tail.", "The d shell of La is wide enough to take in part of the neighbours' states, so its weight in the filled states and at the Fermi level can be too high.", "The f shell of La is empty in the free atom, so its count is mixed in from other states, and its weight in the filled states and at the Fermi level depends much on the projection.", "These states are calculated without spin–orbit coupling, which would split Au 5d."], "caution": "Some of these results are doubtful; see the notes after them.", "structure": {"cell": {"a": 4.562, "b": 5.466, "c": 9.45}, "sites": [["La", "1a", 0, 0, 0], ["La", "1g", 0, 0.5, 0.5], ["Pd", "1d", 0.5, 0, 0.5], ["Pd", "2q", 0, 0, 0.337], ["Pd", "2r", 0, 0.5, 0.166], ["Au", "1f", 0.5, 0.5, 0], ["Au", "4v", 0.5, 0.2494, 0.2531]], "relaxed_in": "r²SCAN", "starting_structure": "a calculated one from the Open Quantum Materials Database"}, "values": {"filled_shells": {"La 5d": {"electrons_per_atom": 1.8, "centre_eV": -3.15, "lower_mark_eV": -5.8, "upper_mark_eV": -0.5}, "La 4f": {"electrons_per_atom": 0.2, "centre_eV": -2.37, "lower_mark_eV": -5.0, "upper_mark_eV": -0.5}, "Pd 4d": {"electrons_per_atom": 9.4, "centre_eV": -2.67, "lower_mark_eV": -5.0, "upper_mark_eV": -1.3}, "Au 5d": {"electrons_per_atom": 9.7, "centre_eV": -4.65, "lower_mark_eV": -6.2, "upper_mark_eV": -2.3}}, "states_at_the_fermi_level_per_eV_per_atom": 0.3, "mean_states_per_eV_per_atom_in_ranges_from_the_fermi_level": {"−1.5 to 0 eV": 0.66, "−0.3 to 0 eV": 0.31, "0 to 0.3 eV": 0.25, "0 to 1.5 eV": 0.58}, "shares_at_the_fermi_level_percent": {"La 5d": 26, "Pd 4d": 16, "Au 5d": 10, "La 4f": 3, "the rest": 44}, "states_at_the_fermi_level_per_eV_per_atom_of_its_element": {"La 5d": 0.47, "La 4f": 0.058, "Pd 4d": 0.12, "Au 5d": 0.069}}, "ground_state": {"method": "r²SCAN", "program": "our DFT code", "energy_above_hull_meV_per_atom": 25, "magnetic_order": "none"}, "notes_on_the_results": {"notes": ["Within 1.5 eV of the Fermi level the density of states, per eV and atom and averaged over about 0.1 eV, is highest (1.46) at the lower end of that range. Within 1.5 eV of the Fermi level it is lowest (0.22) at +0.25 eV.", "The rest of the states lies in shells that aren't named, such as most elements' outer s, or in no orbital, as between the atoms. At the Fermi level it is so large that the named shells are a poor description. Most metals' empty p shells aren't projected on, so their neighbours' counts and shares take in part of that weight."]}, "run_times": {"this_property": ["Our DFT code, r²SCAN single point with density of states (12 atoms, 224 k-points, 1,260-point k-mesh for the density of states): 35 s on 16 vCPUs (AMD EPYC)."]}}